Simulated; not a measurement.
{"formula": "NaMnO2", "space_group": "C2/m", "property": "lattice thermal conductivity", "of": {"temperature_K": 300}, "method": {"name": "the phonons' Boltzmann equation with three-phonon, four-phonon and isotope scattering but none by spins, and wave-like tunnelling between branches, on forces from r²SCAN+U", "program": "The DFT code, phono3py 4.13 and FourPhonon 1.3, with our own scripts for the force constants", "known_error": "In our test of r²SCAN near 300 K on 44 crystals that are bonded in three dimensions, it lay typically 13% above single crystals' measured values and 50% above polycrystals', and one in ten was off by a factor of 2. None of those was a metal or a magnet, or held hydrogen."}, "notes": ["The conductivity is a mean over directions, for the perfect lattice as it is at 0 K, whether or not that survives to this temperature.", "The force constants were fitted to the forces in 140 randomly displaced supercells, with Born charges found by perturbation theory with PBEsol+U, on the crystal as relaxed in that, with a U of 3.9 eV on Mn.", "The strongest bonds set the cubic forces' share, which says little of a loosely held atom.", "The carriers' medians are weighted by the heat that each mode carries, and that of the free path needn't be the product of the other two. These medians follow whichever modes still carry the heat, so more scattering can raise them.", "The carriers' speed along a direction is only its part that way, and the figures that name no direction are of the mean.", "Branches are counted from the lowest at each wavevector.", "The phonons' mesh has 3,762 wavevectors, and a listed mode's share of the heat is that of all its equivalent wavevectors together. The modes nearest Γ also stand for the longer waves that the mesh misses, so their shares, and those of the lowest frequencies, depend on the mesh. The four-phonon rates are sampled at random, so the lifetime and share of a mode that is scattered mostly that way can be far off.", "Tunnelling between branches is in the conductivity, and is left out of the shares of the heat and of the medians.", "The grains' walls are taken to scatter every phonon. The values by axis within one grain include tunnelling.", "The crystal is taken as perfectly ordered, and any mixing of its elements on one kind of site, as in a solid solution, would usually lower the conductivity, and greatly if their masses differ widely.", "The heat capacity and the diffusivity too are the vibrations' alone.", "Wavevectors q are in the reciprocal axes of the conventional cell.", "The remaining notes are on the crystal's structure and ground state.", "In our tests on oxides, the gap in r²SCAN with a U missed measured ones by 0.5 eV on average, and was about as often too wide as too narrow.", "r²SCAN+U can choose the wrong magnetic order, or give one to a crystal that really has none."], "structure": {"cell": {"a": 5.675, "b": 2.867, "c": 5.774, "beta": 113.26}, "sites": [["Na", "2a", 0, 0, 0], ["Mn", "2d", 0, 0.5, 0.5], ["O", "4i", 0.2059, 0, 0.7061]], "relaxed_in": "r²SCAN+U (U = 1.7 eV on Mn)", "starting_structure": "a measured one from the Crystallography Open Database"}, "values": {"conductivity_W_per_m_K": 15, "conductivity_by_axis_W_per_m_K": {"a": 8.0, "b": 29, "c": 6.2}, "principal_conductivities_W_per_m_K": [6.1, 8.6, 29], "isotopically_pure_conductivity_W_per_m_K": 15, "conductivity_in_100_nm_grains_W_per_m_K": 11, "conductivity_by_axis_within_one_100_nm_grain_W_per_m_K": {"a": 6.3, "b": 22, "c": 4.2}, "frequency_below_which_heat_is_carried_in_100_nm_grains_cm-1": {"50%": 179, "90%": 361}, "percent_of_heat_by_the_lowest_three_branches_in_100_nm_grains": 64, "lattice_thermal_diffusivity_mm2_per_s": 4.8, "isochoric_heat_capacity_MJ_per_m3_K": 3.04, "heat_carriers": {"median_free_path_nm": 18, "median_speed_km_per_s": 3.9, "median_lifetime_ps": 4.4, "percent_of_heat_capacity_that_carries_half_the_heat": 3.5}, "heat_carriers_along_the_best_direction": {"median_speed_km_per_s": 3.8, "median_lifetime_ps": 4.0, "percent_of_heat_capacity_that_carries_half_the_heat": 3.0}, "heat_carriers_along_the_worst_direction": {"median_speed_km_per_s": 2.5, "median_lifetime_ps": 6.6, "percent_of_heat_capacity_that_carries_half_the_heat": 0.64}, "frequency_below_which_heat_is_carried_cm-1": {"50%": 155, "90%": 338}, "percent_of_heat_by_frequency_cm-1": {"0 to 50": 10, "50 to 100": 21, "100 to 150": 18, "150 to 200": 21, "200 to 250": 13, "250 to 300": 4, "300 to 350": 5, "350 to 400": 2, "400 to 450": 0, "450 to 500": 1, "over 500": 5}, "percent_of_heat_by_branch": {"1": 12, "2": 26, "3": 33, "4": 8, "5": 4, "6": 1, "7 to 12": 15}, "modes_that_carry_the_most_heat": [{"branch": 3, "at": "q = (0, 1/19, 0)", "equivalent_wavevectors": 2, "frequency_cm-1": 55, "speed_km_per_s": 8.9, "lifetime_ps": 61, "percent_of_heat": 3.2}, {"branch": 3, "at": "q = (1/11, 1/19, −1/9)", "equivalent_wavevectors": 4, "frequency_cm-1": 64, "speed_km_per_s": 7.9, "lifetime_ps": 32, "percent_of_heat": 2.3}, {"branch": 2, "at": "q = (0, 1/19, 1/9)", "equivalent_wavevectors": 4, "frequency_cm-1": 44, "speed_km_per_s": 4.7, "lifetime_ps": 57, "percent_of_heat": 1.5}, {"branch": 3, "at": "q = (1/11, 2/19, −1/9)", "equivalent_wavevectors": 4, "frequency_cm-1": 113, "speed_km_per_s": 8.2, "lifetime_ps": 18, "percent_of_heat": 1.0}, {"branch": 3, "at": "q = (0, 0, 1/9)", "equivalent_wavevectors": 2, "frequency_cm-1": 48, "speed_km_per_s": 6.8, "lifetime_ps": 32, "percent_of_heat": 1.0}, {"branch": 3, "at": "q = (1/11, 1/19, 0)", "equivalent_wavevectors": 4, "frequency_cm-1": 67, "speed_km_per_s": 8.2, "lifetime_ps": 13, "percent_of_heat": 1.0}, {"branch": 1, "at": "q = (1/11, 0, −1/9)", "equivalent_wavevectors": 2, "frequency_cm-1": 24, "speed_km_per_s": 3.4, "lifetime_ps": 100, "percent_of_heat": 0.8}, {"branch": 3, "at": "q = (0, 1/19, 1/9)", "equivalent_wavevectors": 4, "frequency_cm-1": 67, "speed_km_per_s": 7.8, "lifetime_ps": 9.4, "percent_of_heat": 0.6}], "heat_capacity_weighted_anharmonic_linewidth_percent_of_frequency": 2.4, "cubic_forces_at_classical_thermal_displacements_percent_of_harmonic": 16, "four_phonon_percent_of_heat_carrying_phonons_scattering": 16, "tunnelling_percent_of_conductivity": 2}, "ground_state": {"method": "r²SCAN+U", "program": "dft", "energy_above_hull_meV_per_atom": 0, "magnetic_order": "antiferromagnetic"}, "notes_on_the_results": {"notes": ["The direction of the lowest principal value lies 5° from c.", "The forces are those of the antiferromagnetic state that was calculated, at 0 K. Its spins or orbitals then have less symmetry than the crystal, so the fit averages the force constants over their domains, and misses the harmonic forces by 2.0%. Heat that the spins carry is left out, and so is their scattering of phonons. That scattering would lower the lattice's part, above all where the spins are disordered. In our test at 300 K, MnF₂, MnO and MnTe, and NiO and Fe₂O₃ with a U, came out at 0.7 to 1.4 times their measured conductivities, but Cr₂O₃ at 3.4 times.", "The conductivity would be 23% higher without four-phonon scattering, and 3% lower in the relaxation-time approximation.", "Our own correction for the longest sound waves, which phono3py's mesh samples poorly, gives 7% of the conductivity.", "By the fitted force constants, the lowest optical mode at Γ is 176 cm⁻¹, moving the atoms mostly along a, with 63% of its kinetic energy on Na and 35% on Mn; and the lowest mode of the waves that double the cell, at q = (0, 0, 1/2), is 88 cm⁻¹, moving the atoms mostly along a, with 74% of its kinetic energy on Mn and 26% on O. A mode can be low because its atoms are heavy, so these shares needn't show which atom is held most loosely.", "A separate calculation of its harmonic spectrum, by frozen waves, found no imaginary mode at its own wavevectors."]}, "run_times": {"this_property": ["Drawing of randomly displaced supercells: 2 s on 4 vCPUs (AMD EPYC).", "r²SCAN+U single point, 70 runs (spin-polarised): from 9 s (40 atoms, 2×2×2 k-mesh) to 23 s (40 atoms, 18 k-points) on 16 vCPUs (AMD EPYC), summing to 15 min.", "r²SCAN+U single point, 74 runs (spin-polarised): from 13 s (24 atoms, 2×2×2 k-mesh) to 35 s (32 atoms, 12 k-points) on 4 vCPUs (AMD EPYC), summing to 29 min.", "PBEsol+U single point, 4 runs (8 atoms, spin-polarised): from 6 s (112 k-points) to 7 s (72 k-points, light settings) on 4 vCPUs (AMD EPYC), summing to 26 s.", "PBEsol+U single point (8 atoms, 468 k-points, spin-polarised): 11 s on 16 vCPUs (AMD EPYC).", "PBEsol+U search for the lowest filling of the orbitals, 2 runs (8 atoms, 40 k-points, spin-polarised, light settings): 3 s each on 4 vCPUs (AMD EPYC).", "PBEsol+U relaxation (8 atoms, 112 k-points, spin-polarised, 5 steps): 8 s on 16 vCPUs (AMD EPYC).", "PBEsol+U single point with band energies, 3 runs (8 atoms, 468 k-points, spin-polarised): from 7 s (bands at 15 k-points) to 13 s (bands at 377 k-points) on 16 vCPUs (AMD EPYC), summing to 31 s.", "PBEsol+U DFPT permittivity and Born charges with their ground state (8 atoms, 192 k-points, further k-points of its own for the field's response, spin-polarised): 24 s on 16 vCPUs (AMD EPYC).", "phono3py and FourPhonon, phonon Boltzmann transport with three-phonon scattering and randomly sampled four-phonon processes, after a fit of force constants to given forces (4 atoms, 3,762 three-phonon q-points): 10 min on 16 vCPUs (AMD EPYC).", "Together these used 9.2 vCPU-hours."]}}